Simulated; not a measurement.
{"formula": "Cd4OS3", "space_group": "Pmn2_1", "property": "point defect", "of": {"defect": "F on O's site"}, "method": {"name": "r²SCAN supercell at one k-point, searched from several starting structures in PBEsol, relaxed in VASP, given its energies by single points in our DFT code, corrected for its size, and set against HSE06's band edges", "program": "VASP 6.6.1 for the supercells' structures, with our DFT code for their energies, our DFT code for the band edges and the permittivity, and pydefect 0.10.1 for the correction", "known_error": "Twenty donors' levels were 0.15 eV from measured ones on average, but the seven deeper than 0.1 eV were 0.4 off and the worst 1.4; formation energies were 0.5 eV off for Schottky and Frenkel pairs, nearly all in halides, and a like calculation of neutral oxygen vacancies was 0.8 eV off. All those tests but the oxygen vacancies' had VASP's energies for the supercells, and not our DFT code's. The cells weren't relaxed again in our DFT code, which would usually change the energies only slightly."}, "notes": ["Charges from +1 to −1 were calculated, in a supercell of 48 atoms whose images lie 9.5 Å apart. There, at one mean-value k-point, away from Γ, VASP relaxed twelve defect structures with PBEsol, and then, with r²SCAN, the best at each charge that the defect held. A relaxation stops, often at its first step in the second functional, once it is predicted to gain under 4 meV more in the first or 8 meV in the second, and that gain is counted. One that runs out of steps may have up to 50 meV left. The size correction (after Kumagai and Oba) uses a static permittivity of 9.5 to 10.3 by axis.", "Only the nearest neighbours are listed, so longer bonds may be left out.", "The remaining notes are on the crystal's structure and ground state.", "The gap of an oxide of Zn, Cd, In or tetravalent Sn in r²SCAN is often half the real one."], "caution": "Some of these results are doubtful; see the notes after them.", "values": {"host_band_gap_eV": 1.77, "stable_charges": [1, 0], "transition_levels": [{"charges": "+1/0", "above_valence_band_eV": 1.75, "below_conduction_band_eV": 0.02, "kind": "shallow donor"}], "formation_energy_with_fermi_level_at_valence_band_top_eV": {"+1": -1.26, "0": 0.49}, "formation_energy_with_fermi_level_in_mid_gap_eV": -0.37, "growth_for_these_energies": {"favours_the_defect": "most", "chemical_potentials_from_elements_at_0_K_eV": {"F": -3.75, "O": -2.51}, "in_equilibrium_with": ["the phases into which the crystal would decompose, in its place", "elemental Cd", "solid CdO from the Materials Project", "solid Cd₄OF₆ from the Materials Project"]}}, "structure": {"cell": {"a": 8.03, "b": 6.96, "c": 6.507}, "sites": [["Cd", "2a", 0, 0.1262, 0], ["Cd", "2a", 0, 0.8214, 0.4485], ["Cd", "4b", 0.2285, 0.6793, 0.0023], ["O", "2a", 0, 0.8263, 0.1096], ["S", "2a", 0, 0.1543, 0.6091], ["S", "4b", 0.2465, 0.3294, 0.1117]], "relaxed_in": "r²SCAN", "starting_structure": "a calculated one from the Alexandria database"}, "ground_state": {"method": "r²SCAN", "program": "our DFT code", "energy_above_hull_meV_per_atom": 37, "magnetic_order": "none"}, "notes_on_the_results": {"notes": ["Aligned by the mean electrostatic potential, HSE06's valence-band top lies 0.43 eV below r²SCAN's, and its conduction-band bottom 0.21 eV above r²SCAN's, whose gap is 1.13 eV with the supercell's settings. Unless it is said below, a deep level stays put while those edges move, so its depth changes by that edge's shift.", "The formation energies and levels are from single points in our DFT code with r²SCAN, at the same k-point, on the structures that VASP relaxed: the perfect cell's and the defect's at charges of +1 and −1. The elements' energies are our DFT code's too, as the chemical potentials are. The structures, the spins, the orbitals that decide which states count and the band masses are VASP's. So are r²SCAN's own gap and band edges above.", "The level (+1/0) is shallow: no deeper state of its electron was found by a search that began in PBEsol, and a hydrogen-like model with a calculated band mass of 0.15 free-electron masses binds it by roughly 0.022 eV.", "At a charge of +1, it has 4 Cd at 2.42 to 2.47 Å, where O had 4 Cd at 2.21 Å.", "These energies put the crystal 37 meV per atom above its competing phases of other formulas, so it is taken as level with them, which narrows the chemical potentials' range or fixes them.", "With the Fermi level at the valence-band top, the formation energy is 3.37 eV at a charge of −1. By these runs that charge is never stable, and in a larger cell the defect may not keep it.", "F₂ and O₂ are taken as no richer than at 1000 K and 1 bar, and all else is at 0 K. With the Fermi level less than 1.26 eV above the valence-band top its energy is below zero, so it would form until it had pushed the Fermi level back."]}, "run_times": {"this_property": ["Our DFT code, r²SCAN single point (16 atoms, 36 k-points): 18 s on 4 vCPUs (AMD EPYC).", "Our DFT code, HSE06 single point (16 atoms, 54 k-points): 3.5 min on 16 vCPUs (AMD EPYC).", "Our DFT code, r²SCAN single point with band energies (16 atoms, 54 k-points, bands at 4 k-points): 21 s on 4 vCPUs (AMD EPYC).", "Our DFT code, r²SCAN DFPT Γ-point phonons, permittivity and Born charges with their ground state (16 atoms, 72 k-points, 336-point k-mesh for the density and further k-points of its own for the field's response): 6.7 min on 16 vCPUs (AMD EPYC).", "pydefect, finite-size charge corrections, 11 runs: 2 to 3 s each on 4 vCPUs (AMD EPYC), summing to 29 s.", "Our DFT code, r²SCAN single point, 3 runs (48 atoms, 1 k-point): from 42 s to 53 s (both of those: charged cell) on 4 vCPUs (Intel Xeon), summing to 2.3 min.", "Its runs, timed or not, include those on the perfect crystal, and any on an element, but not those behind its hull of competing phases."]}}